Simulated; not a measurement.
{"formula": "EuCuScS3", "space_group": "P2_1/m", "property": "magnetic ground state among collinear orders", "method": {"name": "r²SCAN", "program": "dft", "known_error": "On compounds whose moments are Eu's in our tests, it told rightly whether a magnet has a net moment or is an antiferromagnet in 40 of 65, gave a net moment to 25 of the 51 antiferromagnets, and gave moments to all 6 that have no magnetic order. Its competing phases and elements may have used any of our builds. Put on one zero, their energies agreed within 0.13 meV per atom in nine of ten, but about one magnetic run in fifty ended in another state."}, "notes": ["The moments are spins alone, and a site's is that within a sphere whose radius is about 0.4 of its atom's shortest bond.", "r²SCAN can make the volume of a compound of divalent Eu 5% too small.", "r²SCAN can choose the wrong magnetic order in a metal."], "caution": "Some of these results are doubtful; see the notes after them.", "values": {"magnetic_order": "antiferromagnetic", "kind_of_order_is_decided_in_this_method": false, "net_moment_μB_per_formula_unit": 0.0, "site_moments_μB": {"Eu": [6.78, -6.78]}, "list_of_orders": [{"order": "spins opposed in none of the Eu–Eu pairs at 3.79 Å, all at 4.81 Å, none at 5.89 Å and none at 6.26 Å", "energy_meV_per_magnetic_atom": -0.9}, {"order": "the ground state's order (spins opposed in none of the Eu–Eu pairs at 3.79 Å, all at 4.81 Å, all at 5.89 Å and all at 6.26 Å)", "energy_meV_per_magnetic_atom": -0.8}, {"order": "spins opposed in none of the Eu–Eu pairs at 3.79 Å, none at 4.81 Å, all at 5.89 Å and none at 6.26 Å", "energy_meV_per_magnetic_atom": -0.7}, {"order": "spins opposed in none of the Eu–Eu pairs at 3.79 Å, all at 4.81 Å, all at 5.89 Å and none at 6.26 Å", "energy_meV_per_magnetic_atom": -0.7}, {"order": "parallel spins", "energy_meV_per_magnetic_atom": 0}, {"order": "spins opposed in all of the Eu–Eu pairs at 3.79 Å, half at 4.81 Å, half at 5.89 Å and half at 6.26 Å", "energy_meV_per_magnetic_atom": 6.8}]}, "structure": {"cell": {"a": 7.837, "b": 3.789, "c": 8.435, "beta": 104.81}, "sites": [["Eu", "2e", 0.1964, 0.25, 0.2404], ["Cu", "2e", 0.0863, 0.25, 0.5891], ["Sc", "2e", 0.6737, 0.25, 0.1613], ["S", "2e", 0.1058, 0.25, 0.8651], ["S", "2e", 0.556, 0.25, 0.8418], ["S", "2e", 0.7687, 0.25, 0.4775]], "relaxed_in": "r²SCAN", "starting_structure": "a calculated one from the Open Quantum Materials Database"}, "ground_state": {"method": "r²SCAN", "program": "dft", "energy_above_hull_meV_per_atom": 10}, "notes_on_the_results": {"notes": ["By their coarse meshes of k-points, the list's energies can be several meV off.", "The crystal lies 10 meV per atom above another structure of this formula, one built by analogy with a form of BaCuScS₃, in space group Cmcm.", "The magnetic order is undecided, since the lowest states are too close to rank with confidence. One of them has a net moment of 7.0 μB per formula unit, and the values are for another. Spins are parallel out to 3.79 Å, and opposed in all of the Eu–Eu pairs at 4.81 Å and in all at 5.89 Å. The spins form alternating (001) layers, 3.9 to 4.2 Å apart.", "This is the lowest state found from nine collinear starts. The list's distances and energies, per Eu, are from rougher runs with fewer k-points, on the structure relaxed from parallel spins. With the full k-points, and relaxed only where that promised a gain, this state lies 0.7 meV per Eu below parallel spins. Relaxing this order promised next to no gain, so its structure is the one to which the parallel start relaxed. The order that is lowest in the list has no final run to set against this one, so the pattern of the opposed spins is in doubt. The list leaves out further states, from −0.5 up.", "r²SCAN puts europium's filled 4f states too high, which often closes a gap. In that functional the crystal's electrons nearly fill whole bands, so the real one may well be a semiconductor."]}}